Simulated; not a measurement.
{"formula": "Rb3AgGe4", "space_group": "Pmmn", "property": "Bader charges", "method": {"name": "r²SCAN, with Bader's analysis of the density", "program": "our DFT code", "known_error": "In our tests on over 100 crystals, our DFT code's and VASP's mean charges of an element differed by 0.01 e in the median, and by about 0.3 e at most, in perchlorates, where our DFT code's match a calculation with all the electrons."}, "notes": ["A Bader charge is not an oxidation state: in a salt it's usually smaller, and in an alloy it also counts how the atoms share the space.", "Our own script averages the atoms' charges, and gives any maximum of the density on a bond between two like atoms of a non-metal or metalloid to those atoms.", "The remaining notes are on the crystal's structure and ground state.", "In an intermetallic compound, boride, carbide or silicide of a transition metal, the gap in r²SCAN can be too wide as well as too narrow."], "structure": {"origin_choice": 2, "cell": {"a": 6.931, "b": 12.423, "c": 6.231}, "sites": [["Rb", "2a", 0.25, 0.25, 0.0726], ["Rb", "4e", 0.25, 0.0153, 0.6658], ["Ag", "2b", 0.25, 0.75, 0.8081], ["Ge", "4e", 0.25, 0.6402, 0.1732], ["Ge", "4f", 0.555, 0.25, 0.5611]], "relaxed_in": "r²SCAN", "starting_structure": "a calculated one from the Alexandria database"}, "values": {"mean_charges_e": {"Rb": 0.77, "Ag": -0.31, "Ge": -0.5}, "mean_basin_volumes_Å3": {"Rb": 31.9, "Ag": 27.5, "Ge": 36.2}}, "ground_state": {"method": "r²SCAN", "program": "our DFT code", "energy_above_hull_meV_per_atom": 0, "magnetic_order": "none"}, "run_times": {"this_property": ["Our DFT code, r²SCAN single point with Bader charges (16 atoms, 72 k-points): 59 s on 4 vCPUs (Intel Xeon)."]}}